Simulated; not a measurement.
{"title": "A matched pair for the selective deposition of HfO₂: Hf(NMe₂)₄, with HexSH as the inhibitor, on W(110) and on HfO₂", "precursor": "Hf(NMe₂)₄ [tetrakis(dimethylamido)hafnium]", "inhibitor": "HexSH [hexanethiol]", "co-reactant": "H₂O [water]", "series": ["Selective deposition: Hf(NMe₂)₄ [tetrakis(dimethylamido)hafnium], after each inhibitor, on two surfaces. The first is bare W(110), and the second is amorphous HfO₂ with 6.7 OH per nm²"], "method": "Plane-wave PAW DFT, on periodic slabs. Learned potentials quenched any glass and proposed the poses and paths, and r²SCAN+rVV10 refined the lowest, so it gives the structures, bond lengths and charges. The other functionals' energies are single points on those structures, with hybrids only where the slab has a gap. A lower pose or path may exist, and only a few sorts of first reaction were searched. On a layer those were up to three sorts at what is left of the surface, and one attack on the inhibitor.", "known_errors": "Such calculations failed our test of whether they predict a measured selectivity. A kinetic rule, which we fixed beforehand, turned their energies into a call of growth on one surface, on the other, or with no selectivity. It was right for 22 of 50 published cases (44%), where always saying “no selectivity” is right for 25. Of the 25 selective cases it got 6 and had 3 backwards, and it called 9 of the other 25 selective. Where all the functionals agreed it was right for 19 of 38. On 24 further cases it got 11, as does that same guess. This tests the slabs, the energies and that rule together, and says nothing of any one energy's accuracy. The simpler comparisons of rates that are given here weren't tested themselves, and neither they nor the methods' agreement should be read as a forecast of whether or where a film grows. Each surface is one small, ideal patch, which is taken to stay as it is. A rate is that of the most reactive site that was found, however scarce, so a face with few such sites can seem as reactive as one with many. Steps, grain boundaries, dirt, later reactions, the precursor's decomposition in the gas and the growth of nuclei are left out, so a ratio of first steps' rates isn't a film's selectivity. This method's transition states missed our check against measurements: r²SCAN+rVV10 put 18 of 19, mostly of small molecules on silicon and metals, lower against the gas than experiments do, and was off by 0.38 eV on average (76% of their mean size, or 3.7 decades in a rate at 250 °C), and rev-vdW-DF2 by 0.30 eV (59%). A second check judged r²SCAN+rVV10's mean errors by pass marks that we fixed beforehand. Its measurements are mostly of small molecules, and its desorptions mostly of weakly bound ones, near 200 K. The 55 free-energy barriers to desorption from metals were 22% off, mostly too high, which passes, but is no better than guessing one value for all (rev-vdW-DF2 was 30% off, mostly too low, and misses). Without Au and Ag r²SCAN+rVV10's error is 32%, which would miss. The 31 on bare oxides and graphite were 18% off, which passes (rev-vdW-DF2 was 29% off, and misses). The 20 prefactors of desorption were 1.5 decades off, mostly too high, which only just passes, but is no better than guessing one value for all. The 16 free-energy barriers to a first reaction on metals were 26% off, mostly too low, which misses (rev-vdW-DF2 was 26% off, mostly too low, and misses). The 14 free-energy barriers to a layer's decomposition on metals were 51% off, mostly too high, which misses, and is no better than guessing one value for all (rev-vdW-DF2 was 50% off, and misses). The worst was four times too high, in a perfect layer that left its fragments no free site, and 3 more layers gave no value. The 10 chances that a precursor reacts at a collision were 4.2 decades off, too high in 8, which misses, and is no better than guessing one value for all (rev-vdW-DF2 was 4.0 decades off, too high in 8, and misses). About half of those references are our estimates from the dose that saturates a face, whereas the calculation is for its best site. The 12 chances that H₂ or CH₄ reacts at a collision with a metal were 1.6 decades off, too high in 12, which passes (rev-vdW-DF2 was 1.0 decades off, too high in 10, and passes). The 43 full layers' densities were 27% off, which misses. On metals the outcome was right for 42 of 43 molecules that react on heating, and 18 of 27 that leave whole, which misses. Another 5 of its slowest cases hadn't ended. No rate was checked for a precursor of Mo, Ru or Hf, on a native oxide, or for any precursor on a layer.", "definitions": "Energies are electronic ones, in eV, with no zero-point term. A binding energy, a top and a reaction energy count from the surface and the molecule apart, and are negative where they lie lower. A reaction's top is its highest saddle, or what stands in for one, and its products may lie higher still. Its barrier is that top above the whole molecule's bound state, as it's given. No barrier was searched between that state and the gas or a path's start, so the desorption barrier is taken as the binding's size. A reaction's values are those of the site where its path was followed, and its product may lie lower at another. A table of the fastest reaction's rates takes each method's own fastest at each temperature. But on a layer each reaction's way in from the gas was followed too, and gives the top where it's the harder step. A layer's loss counts from the intact layer, with any co-reactant apart. It's that of one of the better-held molecules, so a weaker one may go sooner, and the last ones later. A method that has no value for it is given r²SCAN+rVV10's in the fates. Those and the uptakes are a freshly dosed layer's, before any co-reactant. A star marks what is bound to the surface, and ·H a molecule or ligand that has taken up a hydrogen.", "rates": {"about": "Rates are by transition-state theory, from each named method's energies on r²SCAN+rVV10's structures, with a value for each temperature. The spread is the range of the methods' logarithms. rev-vdW-DF2 and optB88-vdW are close kin, so their agreement shows little. Gases are ideal, with their translation, rigid rotation, symmetry number and spin. Calculated vibrations are r²SCAN+rVV10's harmonic ones, of the whole molecule and of the surface's light atoms that it engages. A small imaginary one counts as real, and any under 50 cm⁻¹ is raised to that. Estimated vibrations come from a rule of ours, which turns a gas's rigid motions into soft vibrations and is fitted to calculated ones, so their prefactors are only typical ones. On 919 calculated states, most of them outside that fit, it misses the free energy's thermal part by 12% on average (about 13-fold in a rate at 280 °C), and by far more with bulky ligands, so it's shifted to match a like calculated state where there is one. For a bulky precursor that is bonded or reacting on an insulator's layer, that shift instead comes from fits of ours to how tightly its structure is held, made on about 4,000 calculated states. With each face left out in turn, they miss those states' thermal part by 5% on average (about threefold in a rate at 250 °C). They're less sure in the most crowded states, and at a top that is no saddle. On a conductor's layer the same fits are used, and are less sure, since they were made on insulators. They're corrected there by half of their mean miss on the clean face, for that precursor or else for others. Every site is taken to cover 0.2 nm², to match the calculated one, to ignore its neighbours and to trap each molecule that strikes it while it's empty. Desorption follows from that by detailed balance. “At once” marks a constant over kT/h, about 10¹³ s⁻¹, where this theory fails and no spread is given. A reaction's rate is how fast an unreacted site is converted for good, if that were its only reaction. A product can fall back until its by-product leaves, or until a further step uses it up, which is assumed to take a second. Only the time that a site spends unreacted is counted, so a rate can exceed that step's. A reaction with no barrier, whose product lies below the bound molecule, is taken straight from the gas, with no wait as that molecule, so its rate is an upper limit. A layer's group that leaves as a molecule counts as lost only once it's in the gas. An H atom that splits off an arriving molecule on a metal is assumed not to return. The rate includes the wait for a molecule, so it can't exceed the collisions, and methods that all reach that limit may still differ on the barrier. Tunnelling, other conformers and a weakly bound molecule's free gliding are left out, so the spread isn't the whole error. These are single steps on an ideal face, and not rates of growth.", "celsius": [150, 250, 350], "pressures_Pa": {"precursor": 10, "inhibitor": 100, "co-reactant": 100}}, "surfaces": {"W(110)": {"is": "bare W(110)", "work_function_eV": {"r²SCAN+rVV10": 4.99}}, "HfO₂": {"is": "amorphous HfO₂ with 6.7 OH per nm²", "note": "This is one patch of 1.2 nm² of one glass, whose sites differ from each other and from other patches'.", "slab's_band_edges_from_the_vacuum_eV": {"r²SCAN+rVV10": {"highest_filled": -5.69, "lowest_empty": -1.4}, "HSE06-D3(BJ)": {"highest_filled": -6.39, "lowest_empty": -1.07}}}}, "precursor_on_the_clean_surfaces": {"W(110)": {"cell": "1.13 nm², 64 atoms before the gas, 3×3 k-points and 510 eV", "whole_molecule": {"held_by": "3 bonds between its Hf and the face's W and 3 bonds between its N and the face's W", "shortest_distances_Å": {"its Hf to the face's W": 2.97, "its N to the face's W": 2.3}, "its_most_stretched_bond": "Hf–N, by 7%", "bader_charge_of_the_bound_molecule_e": -0.37, "binding_energy_eV": {"r²SCAN+rVV10": -4.02, "rev-vdW-DF2": -3.41, "optB88-vdW": -3.36, "spread": "0.66 eV (16%)"}, "vibrations": "calculated", "desorption": {"log10_rate_constant_per_second": {"r²SCAN+rVV10": [-23.7, -14.6, -8.5], "rev-vdW-DF2": [-16.6, -8.8, -3.6], "optB88-vdW": [-15.9, -8.3, -3.2], "spread": [7.8, 6.3]}}}, "fastest_reaction_by_r²SCAN+rVV10_at_250_C": {"equation": "Hf(NMe₂)₄ → C₈H₂₃HfN₄* + H*, by C–H scission", "sort": "scission of one of its C–H bonds", "lengths_at_its_top_Å": {"C–H, parting": 1.48}, "bader_charge_of_the_gas's_atoms_at_its_end_e": -1.24, "reaction_energy_eV": {"r²SCAN+rVV10": -4.89, "rev-vdW-DF2": -4.13, "optB88-vdW": -3.96, "spread": "0.93 eV (19%)"}, "vibrations": "calculated"}, "other_reactions": [{"equation": "Hf(NMe₂)₄ → Hf(NMe₂)₃* + NMe₂*", "doubts": ["Some of these results are doubtful; see the notes after them."], "r²SCAN+rVV10": {"reaction_energy_eV": -4.24}, "notes_on_the_results": {"doubts": ["At 250 °C its product mostly falls back.", "One of its bonds parts where no saddle was located, so its saddle is that of another stage."]}}]}, "HfO₂": {"cell": "1.19 nm², 105 atoms before the gas, 1×1 k-points and 540 eV", "doubts": ["Some of these results are doubtful; see the notes after them."], "whole_molecule": {"held_by": "1 bond between its Hf and the face's O, 1 bond between its N and the face's Hf and 1 hydrogen bond between its N and the face's H", "shortest_distances_Å": {"its Hf to the face's O": 2.13, "its N to the face's Hf": 2.33, "its N to the face's H": 1.88}, "its_most_stretched_bond": "Hf–N, by 11%", "bader_charge_of_the_bound_molecule_e": 0.07, "binding_energy_eV": {"r²SCAN+rVV10": -2.19, "rev-vdW-DF2": -1.83, "optB88-vdW": -2.14, "HSE06-D3(BJ)": -2.18, "ωB97M-V": -2.24, "spread": "0.41 eV (19%)"}, "vibrations": "calculated", "desorption": {"log10_rate_constant_per_second": {"r²SCAN+rVV10": [-2.5, 2.2, 5.5], "rev-vdW-DF2": [1.7, 5.7, 8.3], "optB88-vdW": [-1.9, 2.7, 5.9], "HSE06-D3(BJ)": [-2.4, 2.3, 5.5], "ωB97M-V": [-3.2, 1.7, 5.0], "spread": [4.9, 4.0, 3.3]}}}, "fastest_reaction_by_r²SCAN+rVV10_at_250_C": {"equation": "O–H* + Hf(NMe₂)₄ → O–Hf(NMe₂)₃* + HNMe₂", "doubts": ["Some of these results are doubtful; see the notes after them."], "sort": "exchange of its NMe₂ with the face's O–H", "lengths_at_its_top_Å": {"O–H, parting": 1.1, "H–N, forming": 1.5, "Hf–O, forming": 2.56}, "desorption_barrier_of_the_by_product_eV": {"r²SCAN+rVV10": 1.08, "rev-vdW-DF2": 0.94, "optB88-vdW": 1.08, "HSE06-D3(BJ)": 0.92, "ωB97M-V": 1.17, "spread": "0.25 eV (23%)"}, "vibrations": "calculated and estimated", "notes_on_the_results": {"doubts": ["Another proposed path, which might be lower, came to nothing in DFT."]}}, "other_reactions": [{"equation": "Hf(NMe₂)₄ → HfC₈H₂₄N₄(H)*, with what it took from the face in brackets", "no_result": "DFT followed it, but its top, its product or its rate was unsound, so its values are left out. As calculated it wasn't clearly faster than those that are given, though it might be."}, {"equation": "Hf(NMe₂)₄ → Hf(NMe₂)₃* + NMe₂*", "no_result": "DFT followed it, but its top, its product or its rate was unsound, so its values are left out. As calculated it wasn't clearly faster than those that are given, though it might be."}], "notes_on_the_results": {"doubts": ["The face has rearranged under the bound molecule, in that 1 of its Hf–O bonds parted. The binding includes that, and no barrier to it was searched for."]}}}, "inhibitor_on_the_clean_surfaces": {"W(110)": {"cell": "1.13 nm², 64 atoms before the gas, 3×3 k-points and 510 eV", "whole_molecule": {"held_by": "2 bonds between its S and the face's W", "shortest_distances_Å": {"its S to the face's W": 2.42}, "bader_charge_of_the_bound_molecule_e": -0.26, "binding_energy_eV": {"r²SCAN+rVV10": -2.35, "rev-vdW-DF2": -2.02, "optB88-vdW": -2.01, "spread": "0.34 eV (14%)"}, "vibrations": "calculated", "desorption": {"log10_prefactor_per_second_at_250_C": 19.0, "log10_rate_constant_per_second": {"r²SCAN+rVV10": [-8.3, -3.1, 0.4], "rev-vdW-DF2": [-4.4, 0.1, 3.1], "optB88-vdW": [-4.3, 0.2, 3.2], "spread": [4.0, 3.3, 2.8]}}}, "fastest_reaction_by_r²SCAN+rVV10_at_250_C": {"equation": "HexSH → C₆H₁₃S* + H*, by S–H scission", "doubts": ["Some of these results are doubtful; see the notes after them."], "sort": "scission of its S–H bond", "bader_charge_of_the_gas's_atoms_at_its_end_e": -1.13, "vibrations": "calculated", "notes_on_the_results": {"doubts": ["No barrier was found on the path to its product, so its rate is an upper limit."]}}, "other_reactions": [{"equation": "HexSH → C₆H₁₃S* + H*, by C–H scission", "doubts": ["Some of these results are doubtful; see the notes after them."], "notes_on_the_results": {"doubts": ["Its reaction energy is that of a lower form of the product, to which no way was calculated."]}}]}, "HfO₂": {"cell": "1.19 nm², 105 atoms before the gas, 1×1 k-points and 540 eV", "whole_molecule": {"held_by": "1 bond between its S and the face's Hf", "shortest_distances_Å": {"its S to the face's Hf": 2.94}, "bader_charge_of_the_bound_molecule_e": 0.02, "binding_energy_eV": {"r²SCAN+rVV10": -1.24, "rev-vdW-DF2": -1.08, "optB88-vdW": -1.37, "HSE06-D3(BJ)": -1.46, "ωB97M-V": -1.33, "spread": "0.38 eV (31%)"}, "vibrations": "calculated", "desorption": {"log10_prefactor_per_second_at_250_C": 18.2, "log10_rate_constant_per_second": {"r²SCAN+rVV10": [4.6, 7.2, 9.0], "rev-vdW-DF2": [6.6, 8.8, 10.3], "optB88-vdW": [3.1, 6.0], "HSE06-D3(BJ)": [2.1, 7.2], "ωB97M-V": [3.5, 6.3, 8.2]}}}, "fastest_reaction_by_r²SCAN+rVV10_at_250_C": {"equation": "OH* + HexSH → C₆H₁₃S* + H₂O", "doubts": ["Its top is the highest structure on the lowest way through all that DFT's search calculated, and may be no true saddle.", "Some of these results are doubtful; see the notes after them."], "sort": "condensation of its S–H with the face's O–H group", "lengths_at_its_top_Å": {"S–H, parting": 1.59, "H–O, forming": 1.28, "Hf–S, forming": 2.85}, "reaction_energy_with_the_by_product_in_the_gas_eV": {"r²SCAN+rVV10": -0.37, "rev-vdW-DF2": -0.24, "optB88-vdW": -0.43, "HSE06-D3(BJ)": -0.67, "ωB97M-V": -0.45, "spread": "0.43 eV (116%)"}, "desorption_barrier_of_the_by_product_eV": {"r²SCAN+rVV10": 0.87, "rev-vdW-DF2": 0.72, "optB88-vdW": 0.81, "HSE06-D3(BJ)": 0.75, "ωB97M-V": 0.89, "spread": "0.17 eV (20%)"}, "vibrations": "calculated", "log10_prefactor_per_second_at_250_C": 12.5, "notes_on_the_results": {"doubts": ["An approximate top stands in for its transition state, so its rate is rough."]}}, "other_reactions": [{"equation": "HexSH → C₆H₁₃S* + H*, by S–H scission", "notes_on_the_results": {"doubts": ["At 250 °C its product mostly falls back."]}}]}}, "inhibitor_layers": {"W(110)": {"form": "a layer of C₆H₁₃S from HexSH, held by S–W bonds (HexSH → C₆H₁₃S* + ½ H₂)", "molecules_in_the_cell": 9, "molecules_per_nm2": 6.1, "height_Å": 10.6, "bonds_to_the_face": {"S–W": {"for_each_molecule": 2.9, "mean_Å": 2.48}}, "share_of_the_face_hidden_from_above": 0.99, "widest_opening_from_above_Å": 0.3, "widest_opening_with_one_missing_Å": 3.1, "energy_of_adding_the_first_eV": {"r²SCAN+rVV10": -3.06, "rev-vdW-DF2": -2.76, "optB88-vdW": -2.78, "spread": "0.30 eV (10%)"}, "loss_by_heat": {"equation": "C₆H₁₃S* → C₆H₁₃* + S*", "doubts": ["Some of these results are doubtful; see the notes after them."], "vibrations": "calculated and estimated", "notes_on_the_results": {"doubts": ["By r²SCAN+rVV10 at 250 °C its product mostly falls back, so its rate of crossing is an upper limit on its decomposing by this path.", "In C₆H₁₃S* → C₆H₁₃* + S* nothing was followed to the gas. Its products lie where the path ended, which may be far above their lowest places. So the molecule may decompose nearly as fast as it crosses that top.", "The layer is crowded, in that its weakest molecule gains 0.6 eV less than a lone one in r²SCAN+rVV10. Any one molecule's loss can relieve that, so a fast loss may only thin the layer."]}}, "loss_by_H₂O": {"equation": "C₆H₁₃S* + H₂O → HexSH + OH*", "doubts": ["Where a top has no imaginary vibration, its softest one is taken as the reaction's.", "Some of these results are doubtful; see the notes after them."], "note": "In r²SCAN+rVV10 its top is crossed far faster than this, and the rate is set by the escape of what leaves.", "reaction_energy_with_the_by_product_in_the_gas_eV": {"rev-vdW-DF2": 2.12, "optB88-vdW": 2.35}, "vibrations": "calculated", "notes_on_the_results": {"doubts": ["A stretch of its way has no located saddle, and a higher one may lie there.", "Its top has no imaginary vibration among the atoms that were moved, so it's very flat, or needs more of the face to move.", "Its saddle is very loose, or another motion's.", "This is of H₂O's binding. The face has rearranged under the bound molecule, in that 1 of its W–S bonds parted. The binding includes that, and no barrier to it was searched for.", "The layer is crowded, in that its weakest molecule gains 0.6 eV less than a lone one in r²SCAN+rVV10. Any one molecule's loss can relieve that, so a fast loss may only thin the layer."]}}}, "HfO₂": {"form": "a layer of C₆H₁₃S from HexSH, held by S–Hf bonds, in place of some of the face's OH (HexSH + OH* → C₆H₁₃S* + H₂O)", "molecules_in_the_cell": 5, "molecules_per_nm2": 4.2, "height_Å": 7.3, "bonds_to_the_face": {"S–Hf": {"for_each_molecule": 1.8, "mean_Å": 2.65}}, "share_of_the_face_hidden_from_above": 0.92, "widest_opening_from_above_Å": 1.9, "widest_opening_with_one_missing_Å": 2.8, "face's_protons_left_in_the_cell": {"O–H": 3}, "energy_of_adding_the_first_eV": {"r²SCAN+rVV10": -0.38, "rev-vdW-DF2": -0.27, "optB88-vdW": -0.47, "HSE06-D3(BJ)": -0.76, "ωB97M-V": -0.45, "spread": "0.49 eV (129%)"}, "loss_by_heat": {"equation": "C₆H₁₃S* + H* → HexSH", "doubts": ["Some of these results are doubtful; see the notes after them."], "note": "In r²SCAN+rVV10 its top is crossed far faster than this, and the rate is set by the escape of what leaves.", "reaction_energy_with_the_by_product_adsorbed_eV": {"r²SCAN+rVV10": 0.2, "rev-vdW-DF2": 0.14, "optB88-vdW": 0.12, "HSE06-D3(BJ)": 0.28, "ωB97M-V": 0.21, "spread": "0.16 eV (80%)"}, "reaction_energy_with_the_by_product_in_the_gas_eV": {"r²SCAN+rVV10": 1.34, "rev-vdW-DF2": 1.17, "optB88-vdW": 1.45, "HSE06-D3(BJ)": 1.42, "ωB97M-V": 1.46, "spread": "0.29 eV (22%)"}, "vibrations": "calculated", "notes_on_the_results": {"doubts": ["The layer is crowded, in that its weakest molecule gains 0.8 eV less than a lone one in r²SCAN+rVV10. Any one molecule's loss can relieve that, so a fast loss may only thin the layer."]}}, "loss_by_H₂O": {"equation": "C₆H₁₃S* + H₂O → HexSH + OH*", "doubts": ["Some of these results are doubtful; see the notes after them."], "reaction_energy_with_the_by_product_in_the_gas_eV": {"r²SCAN+rVV10": 0.46, "rev-vdW-DF2": 0.42, "optB88-vdW": 0.67, "HSE06-D3(BJ)": 0.66, "ωB97M-V": 0.59, "spread": "0.25 eV (54%)"}, "vibrations": "calculated", "notes_on_the_results": {"doubts": ["The layer is crowded, in that its weakest molecule gains 0.8 eV less than a lone one in r²SCAN+rVV10. Any one molecule's loss can relieve that, so a fast loss may only thin the layer."]}}, "notes_on_the_results": {"doubts": ["At 200 °C, with the inhibitor at 100 Pa and what it gives off at 0.1 Pa, this layer's free energy is up to 0.6 eV a cell above that of a layer of 2 molecules, by r²SCAN+rVV10 and a lone molecule's thermal terms. So it would fill only with more of the inhibitor, or less of that gas."]}}}, "precursor_on_a_full_layer": {"W(110)": {"note": "These take the layer as given, though r²SCAN+rVV10 doesn't show it to stay at 150 or 250 or 350 °C.", "cell": "1.48 nm², with 264 atoms in the slab and its layer, 2×2 k-points and a cutoff of 510 eV", "whole_molecule": {"held_by": "no bond or hydrogen bond, going by distances", "shortest_distances_Å": {"its H to an inhibitor's H": 2.25}, "height_of_its_Hf_above_the_undisturbed_layer's_highest_heavy_atom_Å": 4.2, "bader_charge_of_the_bound_molecule_e": 0.01, "binding_energy_eV": {"r²SCAN+rVV10": -0.52, "rev-vdW-DF2": -0.45, "optB88-vdW": -0.71, "spread": "0.26 eV (50%)"}, "vibrations": "estimated", "desorption": {"log10_rate_constant_per_second": {"r²SCAN+rVV10": ["at once", "at once", "at once"], "rev-vdW-DF2": ["at once", "at once", "at once"], "optB88-vdW": [12.0, "at once", "at once"]}}}}, "HfO₂": {"note": "These take the layer as given, though r²SCAN+rVV10 doesn't show it to stay at 150 or 250 or 350 °C.", "cell": "1.19 nm², with 195 atoms in the slab and its layer, 1×1 k-points and a cutoff of 540 eV", "not_searched": ["The clean face's reaction Hf(NMe₂)₄ → Hf(NMe₂)₃* + NMe₂* wasn't searched here."], "whole_molecule": {"held_by": "no bond or hydrogen bond, going by distances", "shortest_distances_Å": {"its H to an inhibitor's H": 2.05}, "height_of_its_Hf_above_the_undisturbed_layer's_highest_heavy_atom_Å": 1.2, "bader_charge_of_the_bound_molecule_e": 0.01, "binding_energy_eV": {"r²SCAN+rVV10": -0.74, "rev-vdW-DF2": -0.63, "optB88-vdW": -1.02, "HSE06-D3(BJ)": -0.73, "ωB97M-V": -0.87, "spread": "0.39 eV (53%)"}, "vibrations": "estimated", "desorption": {"log10_prefactor_per_second_at_250_C": 19.1, "log10_rate_constant_per_second": {"r²SCAN+rVV10": [11.6, 13.0, "at once"], "rev-vdW-DF2": [12.9, "at once", "at once"], "optB88-vdW": [8.3, 10.4, 11.8], "HSE06-D3(BJ)": [11.7, "at once", "at once"], "ωB97M-V": [10.0, 11.8, 12.9], "spread": [4.6, null, null]}}}, "fastest_reaction_by_r²SCAN+rVV10_at_250_C": {"doubts": ["Some of these results are doubtful; see the notes after them."], "sort": "a reaction in which the face's O–H bond parts", "lengths_at_its_top_Å": {"O–H, parting": 1.11, "N–H, forming": 1.61}, "reaction_energy_eV": {"r²SCAN+rVV10": -0.45, "rev-vdW-DF2": 0.01, "optB88-vdW": -0.59, "HSE06-D3(BJ)": -0.28, "ωB97M-V": -0.79, "spread": "0.80 eV (178%)"}, "vibrations": "calculated and estimated", "log10_prefactor_per_second_at_250_C": 7.2, "notes_on_the_results": {"doubts": ["Other bonds changed too, or an inhibitor was pushed up, and the energies include that."]}}, "other_reactions": [{"doubts": ["Its way in between the inhibitors wasn't followed all the way from the gas, and may have a higher point.", "Some of these results are doubtful; see the notes after them."], "r²SCAN+rVV10": {"reaction_energy_with_the_by_product_in_the_gas_eV": 0.12}, "notes_on_the_results": {"doubts": ["The search moved inhibitors by up to 2.1 Å across the face, and the energies include that. No barrier to those moves was calculated, so the layer may block more than this shows.", "Other bonds changed too, or an inhibitor was pushed up, and the energies include that."]}}]}}, "precursor_on_a_layer_with_one_molecule_missing": {"W(110)": {"note": "These take the layer as given, though r²SCAN+rVV10 doesn't show it to stay at 150 or 250 or 350 °C.", "cell": "1.48 nm², with 244 atoms in the slab and its layer, 2×2 k-points and a cutoff of 510 eV", "whole_molecule": {"held_by": "no bond or hydrogen bond, going by distances", "shortest_distances_Å": {"its H to an inhibitor's H": 2.07}, "height_of_its_Hf_above_the_undisturbed_layer's_highest_heavy_atom_Å": 2.6, "bader_charge_of_the_bound_molecule_e": 0.02, "binding_energy_eV": {"r²SCAN+rVV10": -0.75, "rev-vdW-DF2": -0.68, "optB88-vdW": -1.03, "spread": "0.35 eV (47%)"}, "vibrations": "estimated", "desorption": {"log10_prefactor_per_second_at_250_C": 19.1, "log10_rate_constant_per_second": {"r²SCAN+rVV10": [11.5, 12.9, "at once"], "rev-vdW-DF2": [12.4, "at once", "at once"], "optB88-vdW": [8.2, 10.3, 11.7], "spread": [4.2, null, null]}}}, "notes_on_the_results": {"doubts": ["The search met a form of the layer that lies 0.29 eV below the one that it was given, and its energies count from that."]}}, "HfO₂": {"note": "These take the layer as given, though r²SCAN+rVV10 doesn't show it to stay at 150 or 250 or 350 °C.", "cell": "1.19 nm², with 177 atoms in the slab and its layer, 1×1 k-points and a cutoff of 540 eV", "not_searched": ["The clean face's reaction Hf(NMe₂)₄ → Hf(NMe₂)₃* + NMe₂* wasn't searched here."], "whole_molecule": {"held_by": "no bond or hydrogen bond, going by distances", "shortest_distances_Å": {"its N to an inhibitor's H": 2.56}, "height_of_its_Hf_above_the_undisturbed_layer's_highest_heavy_atom_Å": 1.2, "bader_charge_of_the_bound_molecule_e": 0.01, "binding_energy_eV": {"r²SCAN+rVV10": -0.78, "rev-vdW-DF2": -0.69, "optB88-vdW": -1.1, "HSE06-D3(BJ)": -0.8, "ωB97M-V": -0.91, "spread": "0.41 eV (53%)"}, "vibrations": "estimated", "desorption": {"log10_prefactor_per_second_at_250_C": 19.1, "log10_rate_constant_per_second": {"r²SCAN+rVV10": [11.1, 12.7, "at once"], "rev-vdW-DF2": [12.2, "at once", "at once"], "optB88-vdW": [7.3, 9.6, 11.1], "HSE06-D3(BJ)": [10.8, 12.4, "at once"], "ωB97M-V": [9.6, 11.4, 12.6], "spread": [4.9, null, null]}}}, "notes_on_the_results": {"doubts": ["The search met a form of the layer that lies 0.26 eV below the one that it was given, and its energies count from that."]}}}, "comparison": {"about": "These are calculated steps on ideal slabs, and no forecast of whether or where a film grows, even where the methods agree. A rule that we built on such steps called 22 of 50 published cases of selective deposition rightly (44%), where always saying “no selectivity” gets 25. What follows comes from the same states as the rates above. The precursor's uptake is how often an empty site gains it for at least a second. Where the bound molecule stays that long, every collision is assumed to count, less any that a calculated saddle before that state turns back. Otherwise it's the collisions times the chance of its likeliest reaction that leaves its central atom there. It has a range where a product can fall back or carry that atom off, or where the whole molecule, if it ignored its neighbours, would fill most sites but leaves within a second, as the further step that uses that state up takes a second or no time. Where r²SCAN+rVV10 has a by-product leave within that second, its calculated exit is the further step, and gives no range. By our own criterion the inhibitor stays where a lone molecule takes the layer's form within 100 s at 100 Pa, and then can't return to the gas within a second. A form that loses an H to a metal, or an acidic one to a bare metallic nitride's N or a metal's adsorbed O (whose hop to the metal is assumed), stays instead unless it's over 0.2 eV uphill in free energy, with that H adsorbed or gone as H₂ at 0.1 Pa, and always where we lack the H's energy. The layer is then taken to be complete, unless heat removes one of its molecules, or takes one over the top of a scission on a metal (other than a β hydrogen's), within a second, which may only thin it, and the precursor then has no rate. Nor has it where a form that wouldn't last crosses such a top, or loses one of two fragments other than H, sooner than it returns to the gas. Otherwise, where no form stays the surface is taken to be clean, though a few molecules may still break there, and where only another form does, whose layer wasn't calculated, the precursor has no rate. A layer is full by our own cut-off on what a further molecule gains, and a missing molecule's site is as it was before the inhibitor came. Further bonds, cross-links and reactions of a molecule's leftover ligands are left out, and only a few sorts of loss were searched. A form that has given off a by-product is assumed not to return, though on a hydroxylated oxide it might, by taking a neighbouring OH's proton.", "the_inhibitor's_fate": {"W(110)": {"r²SCAN+rVV10": ["thins or decomposes", "thins or decomposes", "thins or decomposes"], "rev-vdW-DF2": ["thins or decomposes", "thins or decomposes", "thins or decomposes"], "optB88-vdW": ["thins or decomposes", "thins or decomposes", "thins or decomposes"]}, "HfO₂": {"r²SCAN+rVV10": ["thins or decomposes", "thins or decomposes", "thins or decomposes"], "rev-vdW-DF2": ["thins or decomposes", "thins or decomposes", "thins or decomposes"], "optB88-vdW": ["thins or decomposes", "thins or decomposes", "thins or decomposes"], "HSE06-D3(BJ)": ["thins or decomposes", "thins or decomposes", "thins or decomposes"], "ωB97M-V": ["thins or decomposes", "thins or decomposes", "thins or decomposes"]}}, "log10_of_the_precursor's_uptake_on_W(110)_over_that_on_HfO₂": {"without the inhibitor": {"r²SCAN+rVV10": [0.0, 0.0, 0.0], "rev-vdW-DF2": [0.0, 0.0, 0.2], "optB88-vdW": [0.0, 0.0, 0.0], "spread": [0.0, 0.0, 0.2]}}, "at_250_C": {"without the inhibitor": "By r²SCAN+rVV10, on W(110) the precursor binds by 4.0 eV and stays, and is assumed to be taken up at every collision, which is an upper limit, as any barrier on its way in is left out. On HfO₂ the precursor is taken up by reacting (O–H* + Hf(NMe₂)₄ → O–Hf(NMe₂)₃* + HNMe₂), at about 10^4 s⁻¹. Its calculated uptake is within tenfold on the two by all 3 methods. It's over 1 s⁻¹ on both by all 3 methods."}}, "run_times": {"about": "Measured hours of all the calculations that this pair draws on, most of which other records share. A card is a GPU.", "programs": ["dft", "dft", "PET-MAD-S 1.6.0", "dft-python", "simple-dftd3 1.7"], "r²SCAN+rVV10": {"core_hours": 2145.44}, "rev-vdW-DF2": {"core_hours": 241.31}, "optB88-vdW": {"core_hours": 257.82}, "HSE06-D3(BJ)": {"core_hours": 98.59, "card_hours": 0.25}, "ωB97M-V": {"core_hours": 356.0, "card_hours": 0.55}, "searches, and other runs": {"core_hours": 1095.3, "card_hours": 0.37}}}